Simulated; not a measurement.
{"series": "Responses to fields and strains: AlN with 4 X on cation sites and 4 Si on cation sites, in a cell of 48 formula units, as a film at -2% strain", "what_changes": "the element X", "about": "These values are gathered from the members' own records, and the series may have further members that aren't given here. A pair of members is compared in the methods that have both. The methods disagree on it if two put it in opposite orders, each by more than any stated margin, and it's otherwise too close to tell if one is within that margin. Signs are counted likewise. A percentage is null where the mean size is within the margin. Agreement between methods doesn't show that they're right.", "quantities": [{"quantity": "the wurtzite phase's static permittivity along c", "methods_and_checks": ["DFT, for one domain at 0 K, from structures that the learned potential PET-MAD proposed. Each functional has its own relaxations. Against measurements, the static permittivity of stress-free cells in r²SCAN+rVV10 had errors of −35 to +15% (9 values) in AlN and its alloys."], "members": [{"member": "Mg", "r²SCAN+rVV10": 8.98, "r²SCAN": 9.02, "PBEsol": 9.61, "LDA": 9.36}, {"member": "Ca", "r²SCAN+rVV10": 9.66, "r²SCAN": 9.68, "PBEsol": 10.33, "LDA": 10.1}, {"member": "Zn", "r²SCAN+rVV10": 9.2, "r²SCAN": 9.25, "PBEsol": 9.84, "LDA": 9.56}], "agreement": {"margin": 0.05, "all methods": {"on_each_member's_sign": {"agree": 3, "disagree": 0}, "on_each_pair's_order": {"agree": 3, "disagree": 0}}, "r²SCAN against r²SCAN+rVV10": {"on_each_member's_sign": {"agree": 3, "disagree": 0}, "on_each_pair's_order": {"agree": 3, "disagree": 0}, "mean_difference": 0.0367, "mean_absolute_difference_as_percent_of_the_mean_size": 0.4, "mean_absolute_difference_in_changes_between_members_as_percent_of_their_mean_size": 4.4}, "PBEsol against r²SCAN+rVV10": {"on_each_member's_sign": {"agree": 3, "disagree": 0}, "on_each_pair's_order": {"agree": 3, "disagree": 0}, "mean_difference": 0.647, "mean_absolute_difference_as_percent_of_the_mean_size": 7.0, "mean_absolute_difference_in_changes_between_members_as_percent_of_their_mean_size": 5.9}, "LDA against r²SCAN+rVV10": {"on_each_member's_sign": {"agree": 3, "disagree": 0}, "on_each_pair's_order": {"agree": 3, "disagree": 0}, "mean_difference": 0.393, "mean_absolute_difference_as_percent_of_the_mean_size": 4.2, "mean_absolute_difference_in_changes_between_members_as_percent_of_their_mean_size": 11.8}}}, {"quantity": "the wurtzite phase's e33, in C/m²", "methods_and_checks": ["DFT, for one domain at 0 K, from structures that the learned potential PET-MAD proposed. Each functional has its own relaxations. Against measurements, the constants e of stress-free cells in r²SCAN+rVV10 had errors of −13 to +24% (14 values) in AlN and its alloys."], "members": [{"member": "Mg", "r²SCAN+rVV10": 1.14, "r²SCAN": 1.09, "PBEsol": 1.2, "LDA": 1.27}, {"member": "Ca", "r²SCAN+rVV10": 1.13, "r²SCAN": 1.08, "PBEsol": 1.2, "LDA": 1.27}, {"member": "Zn", "r²SCAN+rVV10": 1.06, "r²SCAN": 1.02, "PBEsol": 1.13, "LDA": 1.19}], "agreement": {"margin": 0.015, "all methods": {"on_each_member's_sign": {"agree": 3, "disagree": 0}, "on_each_pair's_order": {"agree": 2, "disagree": 0, "too_close_to_tell": 1}}, "r²SCAN against r²SCAN+rVV10": {"on_each_member's_sign": {"agree": 3, "disagree": 0}, "on_each_pair's_order": {"agree": 2, "disagree": 0, "too_close_to_tell": 1}, "mean_difference": -0.0467, "mean_absolute_difference_as_percent_of_the_mean_size": 4.2, "mean_absolute_difference_in_changes_between_members_as_percent_of_their_mean_size": 12.5}, "PBEsol against r²SCAN+rVV10": {"on_each_member's_sign": {"agree": 3, "disagree": 0}, "on_each_pair's_order": {"agree": 2, "disagree": 0, "too_close_to_tell": 1}, "mean_difference": 0.0667, "mean_absolute_difference_as_percent_of_the_mean_size": 6.0, "mean_absolute_difference_in_changes_between_members_as_percent_of_their_mean_size": 12.5}, "LDA against r²SCAN+rVV10": {"on_each_member's_sign": {"agree": 3, "disagree": 0}, "on_each_pair's_order": {"agree": 2, "disagree": 0, "too_close_to_tell": 1}, "mean_difference": 0.133, "mean_absolute_difference_as_percent_of_the_mean_size": 12.0, "mean_absolute_difference_in_changes_between_members_as_percent_of_their_mean_size": 12.5}}}, {"quantity": "the wurtzite phase's d33 with its plane clamped, in pm/V", "methods_and_checks": ["DFT, for one domain at 0 K, from structures that the learned potential PET-MAD proposed. Each functional has its own relaxations. Against measurements, the constants d of stress-free cells in r²SCAN+rVV10 had errors of −22 to +28% (9 values) in AlN and its alloys."], "members": [{"member": "Mg", "r²SCAN+rVV10": 2.72, "r²SCAN": 2.62, "PBEsol": 3.09, "LDA": 3.11}, {"member": "Ca", "r²SCAN+rVV10": 2.97, "r²SCAN": 2.84, "PBEsol": 3.36, "LDA": 3.41}, {"member": "Zn", "r²SCAN+rVV10": 2.43, "r²SCAN": 2.34, "PBEsol": 2.77, "LDA": 2.79}], "agreement": {"margin": 0.05, "all methods": {"on_each_member's_sign": {"agree": 3, "disagree": 0}, "on_each_pair's_order": {"agree": 3, "disagree": 0}}, "r²SCAN against r²SCAN+rVV10": {"on_each_member's_sign": {"agree": 3, "disagree": 0}, "on_each_pair's_order": {"agree": 3, "disagree": 0}, "mean_difference": -0.107, "mean_absolute_difference_as_percent_of_the_mean_size": 3.9, "mean_absolute_difference_in_changes_between_members_as_percent_of_their_mean_size": 7.4}, "PBEsol against r²SCAN+rVV10": {"on_each_member's_sign": {"agree": 3, "disagree": 0}, "on_each_pair's_order": {"agree": 3, "disagree": 0}, "mean_difference": 0.367, "mean_absolute_difference_as_percent_of_the_mean_size": 13.5, "mean_absolute_difference_in_changes_between_members_as_percent_of_their_mean_size": 9.3}, "LDA against r²SCAN+rVV10": {"on_each_member's_sign": {"agree": 3, "disagree": 0}, "on_each_pair's_order": {"agree": 3, "disagree": 0}, "mean_difference": 0.397, "mean_absolute_difference_as_percent_of_the_mean_size": 14.7, "mean_absolute_difference_in_changes_between_members_as_percent_of_their_mean_size": 14.8}}}, {"quantity": "the wurtzite phase's thickness coupling kt², in %", "methods_and_checks": ["DFT, for one domain at 0 K, from structures that the learned potential PET-MAD proposed. Each functional has its own relaxations. Against measurements, the coupling of stress-free cells in r²SCAN+rVV10 had errors of −4 to +94% (7 values) in AlN and its alloys."], "members": [{"member": "Mg", "r²SCAN+rVV10": 3.7, "r²SCAN": 3.5, "PBEsol": 4.2, "LDA": 4.5}, {"member": "Ca", "r²SCAN+rVV10": 3.8, "r²SCAN": 3.5, "PBEsol": 4.2, "LDA": 4.6}, {"member": "Zn", "r²SCAN+rVV10": 3.1, "r²SCAN": 2.8, "PBEsol": 3.5, "LDA": 3.8}], "agreement": {"margin": 0.15, "all methods": {"on_each_member's_sign": {"agree": 3, "disagree": 0}, "on_each_pair's_order": {"agree": 2, "disagree": 0, "too_close_to_tell": 1}}, "r²SCAN against r²SCAN+rVV10": {"on_each_member's_sign": {"agree": 3, "disagree": 0}, "on_each_pair's_order": {"agree": 2, "disagree": 0, "too_close_to_tell": 1}, "mean_difference": -0.267, "mean_absolute_difference_as_percent_of_the_mean_size": 7.5, "mean_absolute_difference_in_changes_between_members_as_percent_of_their_mean_size": 14.3}, "PBEsol against r²SCAN+rVV10": {"on_each_member's_sign": {"agree": 3, "disagree": 0}, "on_each_pair's_order": {"agree": 2, "disagree": 0, "too_close_to_tell": 1}, "mean_difference": 0.433, "mean_absolute_difference_as_percent_of_the_mean_size": 12.3, "mean_absolute_difference_in_changes_between_members_as_percent_of_their_mean_size": 14.3}, "LDA against r²SCAN+rVV10": {"on_each_member's_sign": {"agree": 3, "disagree": 0}, "on_each_pair's_order": {"agree": 2, "disagree": 0, "too_close_to_tell": 1}, "mean_difference": 0.767, "mean_absolute_difference_as_percent_of_the_mean_size": 21.7, "mean_absolute_difference_in_changes_between_members_as_percent_of_their_mean_size": 14.3}}}, {"quantity": "the wurtzite phase's C33, in GPa", "methods_and_checks": ["DFT, for one domain at 0 K, from structures that the learned potential PET-MAD proposed. Each functional has its own relaxations. Against measurements, the stiffness of stress-free cells in r²SCAN+rVV10 had errors of −16 to +14% (19 values) in AlN and its alloys."], "members": [{"member": "Mg", "r²SCAN+rVV10": 420.0, "r²SCAN": 418.0, "PBEsol": 389.0, "LDA": 408.0}, {"member": "Ca", "r²SCAN+rVV10": 382.0, "r²SCAN": 380.0, "PBEsol": 356.0, "LDA": 373.0}, {"member": "Zn", "r²SCAN+rVV10": 437.0, "r²SCAN": 434.0, "PBEsol": 407.0, "LDA": 428.0}], "agreement": {"margin": 1.5, "all methods": {"on_each_member's_sign": {"agree": 3, "disagree": 0}, "on_each_pair's_order": {"agree": 3, "disagree": 0}}, "r²SCAN against r²SCAN+rVV10": {"on_each_member's_sign": {"agree": 3, "disagree": 0}, "on_each_pair's_order": {"agree": 3, "disagree": 0}, "mean_difference": -2.33, "mean_absolute_difference_as_percent_of_the_mean_size": 0.6, "mean_absolute_difference_in_changes_between_members_as_percent_of_their_mean_size": 1.8}, "PBEsol against r²SCAN+rVV10": {"on_each_member's_sign": {"agree": 3, "disagree": 0}, "on_each_pair's_order": {"agree": 3, "disagree": 0}, "mean_difference": -29.0, "mean_absolute_difference_as_percent_of_the_mean_size": 7.0, "mean_absolute_difference_in_changes_between_members_as_percent_of_their_mean_size": 9.1}, "LDA against r²SCAN+rVV10": {"on_each_member's_sign": {"agree": 3, "disagree": 0}, "on_each_pair's_order": {"agree": 3, "disagree": 0}, "mean_difference": -10.0, "mean_absolute_difference_as_percent_of_the_mean_size": 2.4, "mean_absolute_difference_in_changes_between_members_as_percent_of_their_mean_size": 5.5}}}]}